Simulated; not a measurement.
{"formula": "Ta2C", "space_group": "P-3m1", "property": "relaxed structure and ground state", "method": {"name": "OFR2", "program": "VASP 6.6.1", "in_general": "The crystal is relaxed with density functional theory in VASP, a plane-wave PAW code, using OFR2, a meta-GGA functional that takes the density's Laplacian in place of the orbitals' kinetic energy, with spin. DFT starts from a learned potential's guess (PET-MAD or PET-OMat) where that lies near the starting structure, and from the starting structure too where the guess goes far. A few collinear magnetic orders are tried wherever a moment survives, and the relaxation keeps the starting symmetry unless such an order lowers it. All this is at 0 K, for perfectly ordered crystals, without zero-point energy, spin–orbit coupling, a Hubbard U or long-range dispersion forces. VASP gives the energies, forces and stresses, and our own optimiser moves the atoms and the cell, with the stress corrected for the finite cutoff. In our tests 14 of 17 magnets with up to four atoms gave a result, for 4 to 38 core-hours each, and most larger ones hadn't after three hours on 16 CPUs. Its stress missed its energy's slope by enough to move the volumes of elemental H, Mn and Fe by 4 to 5%, and its forces on Zr were noisy by up to 0.08 eV/Å. Two elements that it doesn't take here converged in it to energies that seem too low by over 0.1 eV per atom, and a compound could do the same.", "caveats": ["In our tests this functional took one or more elements, which it isn't run on, to energies that seem too low by over 0.1 eV per atom. A compound could do the same."]}, "structure": {"cell": {"a": 3.102, "c": 4.927}, "sites": [["Ta", "2d", "1/3", "2/3", 0.2552], ["C", "1a", 0, 0, 0]], "relaxed_in": "OFR2", "starting_structure": "a measured one from the Crystallography Open Database", "before_relaxation": {"space_group": "P-3m1", "cell": {"a": 3.106, "c": 4.946}, "sites": [["Ta", "2d", "1/3", "2/3", 0.252], ["C", "1a", 0, 0, 0]]}}, "values": {"volume_Å3_per_atom": 13.69, "density_g_per_cm3": 15.12, "formation_energy_eV_per_atom": -0.663, "band_gap_eV": 0.0, "magnetic_order": "none"}, "measured": ["Measured at an unlisted temperature: a = 3.106 Å and c = 4.946 Å (Zeitschrift für Kristallographie - New Crystal Structures 216, 329, 2001; COD 8101059). The relaxed volume is 0.6% smaller. In the measured cell, the relaxed fractional coordinates put every atom within 0.02 Å of its measured place."], "notes_on_the_results": {"notes": ["Relaxed Ta₂C: space group P-3m1, 3 atoms in the primitive cell, 13.69 Å³ per atom, 15.12 g/cm³", "Neighbours: Ta has 3 C at 2.19 Å and 12 Ta (3 at 3.00, 3 at 3.09 and 6 at 3.10 Å). C has 6 Ta at 2.19 Å [CTa₆ octahedron].", "Formation energy: −0.663 eV per atom, from bcc Ta (space group Im-3m) and graphite (space group P6_3/mmc).", "Magnetism: no moments. No lower state came from starting with parallel spins.", "Band gap (OFR2): none, so it is a metal. Its electrons could fill whole bands, but these overlap the next by at least 0.75 eV. The density of states at the Fermi level, averaged over about 0.1 eV, is 0.22 per eV per atom."]}, "run_times": {"this_calculation": ["VASP, OFR2 single point, 3 runs (3 atoms, light settings): from 27 s (144 k-points, spin-polarised) to 1.7 min (700 k-points, spin-polarised) on 4 vCPUs, summing to 2.8 min.", "The learned potential PET-OMat, finite-difference Hessian to precondition DFT's relaxation, 2 runs (3 atoms): 6 to 8 s each on 4 vCPUs.", "VASP, OFR2 relaxation (3 atoms, 576 k-points, 4 steps): 3.4 min on 4 vCPUs (AMD EPYC).", "VASP, OFR2 relaxation (3 atoms, 3,179 k-points, 4 steps): 4.2 min on 16 vCPUs (AMD EPYC).", "VASP, OFR2 single point with band energies (3 atoms, 1,352 k-points, bands at 349 k-points): 86 s on 16 vCPUs (AMD EPYC).", "Together these used 1.9 vCPU-hours."]}}